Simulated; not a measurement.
{"material": "rutile TiO₂ with 1 Nd for Ti and 1 F for O in 16 formula units, in the lowest arrangement found, stress-free", "wanted": "its permittivity, soft modes and gap, as a capacitor's dielectric", "series": ["rutile TiO₂ with 1 M for Ti and 1 F for O in 16 formula units, in the lowest arrangement found, stress-free: M changes", "rutile TiO₂ with n times 1 Nd for Ti and 1 F for O, in the lowest arrangement found, stress-free: the share changes", "rutile TiO₂ with 1 Nd for Ti in 16 formula units, made neutral, in the lowest arrangement found, stress-free: what makes it neutral changes"], "method": "Plane-wave PAW DFT in VASP 6.6.1 (a patched build, r10 and r13), at 0 K and without spin, in a neutral periodic cell, Ti₁₅NdO₃₁F. It has a cutoff of 600 eV, mostly the GW potentials, a correction for Pulay stress, and 8 k-points, moved a quarter of a step off Γ. The 4f shell of Nd is held in the core. The learned potential PET-MAD relaxed all 8 distinct arrangements of the added and missing atoms. It then searched for distortions from 178 shaken starts, and PBEsol relaxed its lowest 6 minima and went on from the lowest. The arrangements had two searches, of which the second and longer favoured symmetric ones, and replaced the first only if PBEsol put it 3 meV per formula unit lower. Each functional relaxed the atoms and the lattice itself, and went on downhill wherever a vibration at Γ was unstable, alone or with a strain, whose stiffness was taken from the learned potential. So only distortions with this cell's period were tried. PBEsol then relaxed the cell again from the forms into which a field of 1 MV/cm, in any functional, had switched it while storing under a quarter of its work, and from each minimum of a later search that had been lower, though by under 3 meV per formula unit. Its lowest may have another arrangement of the atoms, and the other functionals went on from that one. Force constants are by central differences: along all 141 directions in PBEsol, and along the soft and polar ones (45 in r²SCAN+rVV10 and 48 in the LDA) in the others, with PBEsol's between the rest. Optical permittivities and Born charges are by perturbation theory, which VASP doesn't have for meta-GGAs. So each permittivity that is labelled r²SCAN+rVV10 has that functional's structure and forces, but PBEsol's optical part and Born charges on that structure. For fields of 1 MV/cm, the atoms are relaxed at fixed strain under the field's forces on their zero-field Born charges, with the symmetry that the field leaves. Gaps are on a finer mesh through Γ. A hybrid's is for the r²SCAN+rVV10 structure, as PBEsol's gap there plus the hybrid's change from it on a coarse mesh. The dielectric-dependent hybrid is PBE0 with its share of exact exchange set to 1 over PBEsol's mean optical permittivity there.", "definitions": "Permittivities are relative and at fixed strain, for one domain with classical ions at 0 K, and have no part from moving walls, hopping defects or carriers. a, b and c are the conventional axes of the ideal rutile structure, as this cell deforms them. Where it shears them, values along a, b and c are along the three perpendicular directions that lie nearest to them. A mean is a third of the trace. A numerical range is for every force constant being 0.1 eV/Å² stiffer or softer, and a permittivity is given as over a value where a direction that carries a dipole is too flat to resolve. The permittivity between two fields is the change in electric displacement over the change in field, each applied to the relaxed cell. An axis's soft mode is the lowest transverse vibration that gives at least a tenth of the ions' permittivity along it, or else the one that gives most. Where several give about a tenth, a slight change in the forces can change which that is. A negative frequency is an imaginary one. A polar distortion is one that allows a polarisation which the ions on their ideal sites wouldn't, and may be only a dopant's off-centring. Shifts are from the nearest ideal sites, less the anions' mean shift. Their polarisation has no part from the electrons, and includes that of the atoms that move around a dopant or vacancy, which isn't ferroelectricity. Space groups hold within 0.012 Å, and coordinations are Hoppe's effective ones. A cell's framework is the bonds of the cations on Ti's sites, up to 1.3 times each one's mean length. The cell counts as its phase while it keeps most of the ideal framework's bonds, gains few others, and keeps roughly its shape, so it may be tilted, distorted, or rebuilt around a dopant.", "known_errors": ["Against measurements, where the first method is judged by marks that were set beforehand. In these checks alone, a cell with any polar distortion counts as having a 1/ε of 0, since none of the measured crystals is ferroelectric.", "1/ε of rutile, anatase, SnO₂ and GeO₂ at room temperature, in r²SCAN+rVV10, PBEsol and the LDA: 7 values are off by a mean 27%, 31% and 21%, or with signs −23%, −31% and −19% (mark 20%). That misses.", "1/ε of rutile, titanates and BaZrO₃ under 50 K, in r²SCAN+rVV10, PBEsol and the LDA: 6 values are off by a mean 32%, 49% and 31%, or with signs −27%, −49% and −2.7% (mark 20%). That misses.", "1/ε between undoped oxides or their axes, in r²SCAN+rVV10, PBEsol and the LDA: 20 changes are off by 23%, 24% and 26% of their mean size (mark 50%); the sign is right in 20, 20 and 20 of 20 (mark 80%). That passes. Scored again afterwards, with each polar cell's own permittivity: 20 changes are off by 24%, 26% and 26% of their mean size; the sign is right in 20, 19 and 20 of 20.", "1/ε with doping or alloying, in rutile, perovskites and MgO, where Al in rutile has only a sign, in r²SCAN+rVV10, PBEsol and the LDA: 7 changes are off by 132%, 122% and 136% of their mean size (mark 50%); the sign is right in 8, 5 and 7 of 10 (mark 80%). That misses. Scored again afterwards, with each polar cell's own permittivity: 7 changes are off by 62%, 72% and 63% of their mean size; the sign is right in 8, 6 and 7 of 10.", "SrTiO₃'s permittivity between ±1 MV/cm at room temperature, from a fit that is probably extrapolated, and which of two directions in rutile a field lowers more, in r²SCAN+rVV10, PBEsol and the LDA: 1 value is off by 39%, 54% and 17%, or with signs 39%, 54% and 17% (mark 30%); the sign is right in 1, 1 and 1 of 1 (mark 100%). That misses.", "Undoped oxides' soft modes at room temperature, in r²SCAN+rVV10, PBEsol and the LDA: 11 values are off by a mean 17%, 27% and 15%, or with signs −14%, −27% and −9% (mark 15%). That misses.", "Undoped oxides' lattice constants at room temperature, in r²SCAN+rVV10, PBEsol and the LDA: 12 values are off by a mean 0.2%, 0.3% and 1.2%, or with signs −0.2%, −0.3% and −1.2% (mark 0.5%). That passes.", "Undoped oxides' optical permittivity, which for the first method is PBEsol's on its structure, in r²SCAN+rVV10, PBEsol and the LDA: 7 values are off by a mean 15%, 16% and 15%, or with signs 15%, 16% and 15% (mark 10%). That misses.", "Undoped oxides' gaps, mostly optical ones, in HSE06, the dielectric-dependent hybrid, r²SCAN+rVV10, PBEsol and the LDA: 18 values are off by a mean 8%, 6%, 29%, 42% and 40%, or with signs −2.6%, 3.0%, −29%, −42% and −40% (mark 10%); 11 changes are off by 38%, 20%, 38%, 48% and 43% of their mean size (mark 50%); the sign is right in 10, 11, 10, 9 and 10 of 11 (mark 80%). That passes.", "Undoped rutile TiO₂ is much too soft here. Its permittivity in r²SCAN+rVV10 is about 270 along a and 440 along c, against a measured 90 and 167 at room temperature, and 115 and 251 at 4 K (Samara and Peercy). So it probably turns polar too readily with strain or dopants. In PBEsol even the stress-free crystal distorts, by its vibration at (½, ½, ¼), which the real one doesn't.", "A ferroelectric cell's permittivity is that of one frozen domain. So a dopant or strain that makes it more polar can lower it here, and yet raise it at room temperature, by bringing the Curie point nearer. No such permittivity has a check against measurements.", "A finer k-mesh moved a soft mode's force constant by up to 0.1 eV/Å² in rutile, anatase and SrTiO₃, which is about 3% of a permittivity of 100, and 30% of one of 1,000. Equivalent axes can differ by as much. Four cases were repeated whole on finer meshes, which moved their gaps by under 1%.", "In the first 63 repeats in Quantum ESPRESSO, with other potentials, PBEsol's 1/ε differed by a median 3%. Soft crystals differed more: KTaO₃'s permittivity was about 330 here and 2,500 there, and BaO's 109 and 75.", "A doped cell is one arrangement, and not an average over them. So the arrangement, and the cell's shape, can decide the sign of a change, and of a trend with the share.", "The learned potential slightly favours polar forms. Of the first 135 cells that were searched again from another seed, two ended lower, by 1 and 4 meV per formula unit. "], "doubts": ["Some of these results are doubtful; see the notes after them."], "static_permittivity_along_a_b_c": {"PBEsol": [330, 330, 163], "LDA": [334, 334, 910]}, "mean_static_permittivity": {"PBEsol": 274, "LDA": 530}, "principal_static_permittivities": {"PBEsol": [139, 270, 413], "LDA": [239, 428, 910]}, "optical_permittivity_along_a_b_c": {"PBEsol": [6.79, 6.79, 7.8], "LDA": [7.0, 7.0, 8.21]}, "along b (the most polarisable axis in PBEsol)": {"static_permittivity's_numerical_range": {"PBEsol": [269, "no upper bound"], "LDA": [282, 428]}, "permittivity_between_fields_of_±1_MV_per_cm": {"PBEsol": 308, "LDA": 208}, "polarisation_gained_in_each_field_uC_per_cm2": {"PBEsol": [27.95, 26.42], "LDA": [20.48, 16.23]}, "energy_stored_in_each_field_J_per_cm3": {"PBEsol": [10.8, 7.04], "LDA": [7.97, 6.49]}}, "its_share_of_the_ions'_permittivity": {"PBEsol": [0.11, 0.11, 0.15], "LDA": [0.17, 0.17, 0.74]}, "the_cell's_lowest_and_highest_optical_vibration_per_cm": {"PBEsol": [20, 822]}, "gap_eV": {"PBEsol": 2.05, "LDA": 1.91, "HSE06": 3.47, "dielectric-dependent hybrid": 3.16}, "dielectric-dependent_hybrid's_share_of_exact_exchange": 0.137, "space_group": {"r²SCAN+rVV10": "Cm, barely polar", "PBEsol": "Cm, whose arrangement is itself polar", "LDA": "Cm, whose arrangement is itself polar"}, "a_b_c_A": {"PBEsol": [4.627, 4.627, 2.997], "LDA": [4.58, 4.58, 2.97]}, "angles_deg": {"PBEsol": [90.1, 90.1, 90.0], "LDA": [90.0, 90.0, 89.9]}, "volume_per_formula_unit_A3": {"PBEsol": 32.09, "LDA": 31.15}, "mean_polar_shift_of_Ti_along_a_b_c_A": {"PBEsol": [0.0, 0.0, 0.073], "LDA": [-0.006, -0.006, 0.002]}, "polarisation_of_the_ions'_shifts_by_formal_charges_uC_per_cm2": {"PBEsol": 14.1, "LDA": 3.4}, "changes": {"from": "rutile TiO₂, stress-free", "1000 over the mean static permittivity": {"PBEsol": 1.6, "LDA": -2.2, "methods_agree_on_the_sign": "no", "note": "In r²SCAN+rVV10 this change is only an estimate, since a direction in this cell is too flat to resolve. With a force constant of 0.02 eV/Å² there, 1000 over that cell's permittivity is 1.2, but it could be from 0 to 2.1."}, "the permittivity between fields of ±1 MV/cm along the most polarisable axis": {"PBEsol": -107.0, "LDA": -64.0, "methods_agree_on_the_sign": "yes"}, "the gap, in eV": {"PBEsol": 0.18, "LDA": 0.07, "HSE06": 0.07, "dielectric-dependent hybrid": 0.16, "methods_agree_on_the_sign": "yes"}}, "notes_on_the_results": {"doubts": ["The rutile cell is partly rebuilt, since its framework has 2 bonds that the ideal phase lacks.", "In r²SCAN+rVV10, PBEsol and the LDA a vibration that carries a dipole is so soft that the static permittivity along b (the most polarisable axis in PBEsol) is uncertain by more than 20%.", "The functionals differ more than twofold on the polarisation of its ions' shifts, so their static permittivities are for different states.", "In the LDA the cell is polar, so its permittivity may be a frozen ferroelectric's, and far from that at room temperature.", "In r²SCAN+rVV10 a vibration is so flat that the space group, and the directions of any tilts or polarisation, aren't settled."]}, "run_times": ["a search with the learned potential PET-MAD, 3 runs (48 atoms): 153 to 372 s each on 16 vCPUs (AMD EPYC, Intel Xeon).", "a search with the learned potential PET-MAD, 3 runs (48 atoms): 171 to 391 s each on 32 vCPUs (AMD EPYC, Intel Xeon).", "PBEsol relaxation in VASP, 28 runs (48 atoms): 114 to 1,760 s each on 32 vCPUs (AMD EPYC, Intel Xeon).", "PBEsol forces on displaced atoms in VASP, 87 runs (48 atoms): 990 to 3,306 s each on 32 vCPUs (AMD EPYC, Intel Xeon).", "r²SCAN+rVV10 relaxation in VASP, 14 runs (48 atoms): 589 to 2,358 s each on 32 vCPUs (AMD EPYC, Intel Xeon).", "PBEsol permittivity and Born charges by perturbation theory in VASP, 7 runs (48 atoms): 2,056 to 6,620 s each on 32 vCPUs (AMD EPYC, Intel Xeon).", "r²SCAN+rVV10 forces on displaced atoms in VASP, 50 runs (48 atoms): 792 to 5,434 s each on 32 vCPUs (AMD EPYC, Intel Xeon).", "r²SCAN+rVV10 relaxation under constant forces in VASP, 26 runs (48 atoms): 1,016 to 5,415 s each on 32 vCPUs (AMD EPYC, Intel Xeon).", "PBEsol relaxation under constant forces in VASP, 12 runs (48 atoms): 622 to 1,381 s each on 32 vCPUs (AMD EPYC, Intel Xeon).", "LDA relaxation in VASP, 6 runs (48 atoms): 170 to 1,213 s each on 32 vCPUs (AMD EPYC, Intel Xeon).", "LDA forces on displaced atoms in VASP, 22 runs (48 atoms): 244 to 3,228 s each on 32 vCPUs (AMD EPYC, Intel Xeon).", "LDA permittivity and Born charges by perturbation theory in VASP, 3 runs (48 atoms): 2,366 to 9,118 s each on 32 vCPUs (AMD EPYC, Intel Xeon).", "LDA relaxation under constant forces in VASP, 11 runs (48 atoms): 522 to 1,382 s each on 32 vCPUs (AMD EPYC, Intel Xeon).", "r²SCAN+rVV10 levels on a fine mesh in VASP (48 atoms): 1,108 s on 32 vCPUs (AMD EPYC).", "PBEsol levels on a fine mesh in VASP, 4 runs (48 atoms): 555 to 882 s each on 32 vCPUs (AMD EPYC, Intel Xeon).", "LDA levels on a fine mesh in VASP (48 atoms): 1,197 s on 32 vCPUs (Intel Xeon).", "HSE06 single point in VASP, 3 runs (48 atoms): 1,372 to 1,591 s each on 32 vCPUs (AMD EPYC, Intel Xeon).", "dielectric-dependent hybrid single point in VASP (48 atoms): 2,094 s on 32 vCPUs (Intel Xeon)."]}